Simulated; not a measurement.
{"formula": "C13H11ClN2O2", "space_group": "P2_1", "property": "relaxed structure and formation energy", "method": {"name": "r²SCAN+rVV10", "program": "dft", "known_error": "On molecular and organic crystals with hydrogen in our tests, none with a Hubbard U, it put 14 formation energies 0.1 eV per atom below their measured enthalpies, and made volumes 5% too small, on average. Its competing phases and elements may have used any of our builds. Put on one zero, their energies agreed within 0.13 meV per atom in nine of ten, but about one magnetic run in fifty ended in another state."}, "notes": ["The hull is built from a list of measured and predicted phases of these elements, in the same method. Most of those were relaxed by a learned potential and then loosely by DFT, which in a few left the potential's cell as it was.", "The formation energy leaves out zero-point energy, which matters with so much hydrogen.", "The cohesive energy is relative to free atoms, and not to free molecules.", "An organic compound can lie far above the hull and still keep, since its bonds change only over high barriers.", "The groups are judged by their atoms' distances, and leave out bonds to metals.", "A label such as C1 counts that element's sites, in the structure's order.", "The formation energy is relative to graphite, H₂ molecules, O₂ molecules, N₂ molecules and Cl₂ molecules.", "Our list of phases has no other structure of this formula, so none was compared.", "In a crystal of molecules, the gap in r²SCAN+rVV10 was typically 35 to 45% narrower than by G₀W₀ in our tests."], "structure": {"cell": {"a": 8.626, "b": 6.559, "c": 10.96, "beta": 112.16}, "sites": [["C", "2a", 0.0088, 0, 0.1142], ["C", "2a", 0.0381, 0.9951, 0.8991], ["C", "2a", 0.0643, 0.4984, 0.0247], ["C", "2a", 0.0778, 0.7841, 0.4592], ["C", "2a", 0.1795, 0.9921, 0.179], ["C", "2a", 0.19, 0.4908, 0.2955], ["C", "2a", 0.2037, 0.6189, 0.5157], ["C", "2a", 0.2135, 0.9855, 0.9712], ["C", "2a", 0.2389, 0.4971, 0.0942], ["C", "2a", 0.2542, 0.495, 0.4405], ["C", "2a", 0.275, 0.6096, 0.6627], ["C", "2a", 0.2827, 0.9795, 0.1063], ["C", "2a", 0.3022, 0.4917, 0.2289], ["H", "2a", 0.0316, 0.2575, 0.5152], ["H", "2a", 0.0349, 0.7971, 0.3529], ["H", "2a", 0.0735, 0.5053, 0.8315], ["H", "2a", 0.1322, 0.9285, 0.5065], ["H", "2a", 0.1897, 0.6845, 0.7011], ["H", "2a", 0.2364, 0.9932, 0.2857], ["H", "2a", 0.2985, 0.4535, 0.6996], ["H", "2a", 0.3216, 0.5001, 0.0405], ["H", "2a", 0.3935, 0.6933, 0.7023], ["H", "2a", 0.4171, 0.9663, 0.1554], ["H", "2a", 0.4362, 0.4927, 0.284], ["O", "2a", 0.3127, 0.0922, 0.8131], ["O", "2a", 0.4364, 0.8388, 0.9399], ["N", "2a", 0.0251, 0.4892, 0.2337], ["N", "2a", 0.3282, 0.9725, 0.9022], ["Cl", "2a", 0.4157, 0.3185, 0.5145]], "relaxed_in": "r²SCAN+rVV10", "before_relaxation": {"source": "a measured one from the Crystallography Open Database", "space_group": "P2_1", "cell": {"a": 8.628, "b": 6.652, "c": 11.328, "beta": 111.66}, "sites": [["C", "2a", 0.0073, 0, 0.1086], ["C", "2a", 0.036, 0.9942, 0.9007], ["C", "2a", 0.0663, 0.4983, 0.026], ["C", "2a", 0.0855, 0.7733, 0.4536], ["C", "2a", 0.1773, 0.9952, 0.1696], ["C", "2a", 0.1884, 0.4873, 0.2876], ["C", "2a", 0.2076, 0.6046, 0.5044], ["C", "2a", 0.2106, 0.9903, 0.9686], ["C", "2a", 0.2406, 0.4987, 0.0932], ["C", "2a", 0.2524, 0.483, 0.4283], ["C", "2a", 0.2797, 0.5884, 0.6466], ["C", "2a", 0.2817, 0.9877, 0.0984], ["C", "2a", 0.3019, 0.4934, 0.2232], ["H", "2a", 0, 0.2537, 0.52], ["H", "2a", 0.049, 0.7897, 0.3615], ["H", "2a", 0.056, 0.4977, 0.8397], ["H", "2a", 0.139, 0.8927, 0.4909], ["H", "2a", 0.198, 0.6427, 0.6832], ["H", "2a", 0.234, 0.9967, 0.2615], ["H", "2a", 0.301, 0.4647, 0.672], ["H", "2a", 0.306, 0.4907, 0.0417], ["H", "2a", 0.361, 0.6627, 0.676], ["H", "2a", 0.41, 0.9807, 0.1455], ["H", "2a", 0.4213, 0.4967, 0.2703], ["O", "2a", 0.3185, 0.1211, 0.8262], ["O", "2a", 0.4136, 0.8347, 0.9149], ["N", "2a", 0.0247, 0.4859, 0.2284], ["N", "2a", 0.3215, 0.9826, 0.8972], ["Cl", "2a", 0.4055, 0.2979, 0.4928]]}}, "values": {"formation_energy_eV_per_atom": -0.047, "energy_above_hull_meV_per_atom": 372, "cohesive_energy_eV_per_atom": 4.96, "band_gap_eV": 2.03, "gap_is_direct": false, "least_direct_gap_eV": 2.07, "density_g_per_cm3": 1.52, "volume_Å3_per_atom": 9.9, "magnetic_order": "none", "covalent_groups_of_non_metals_per_formula_unit": {"C13H11ClN2O2": 1}, "dimensions_of_bonding": 0, "is_polar": true, "nearest_neighbours_Å": {"C–H": 1.08, "O–N": 1.22, "C–N": 1.33, "C–C": 1.34, "C–Cl": 1.76}, "neighbours": {"C1, C5, C9, C12 and C13": "1 H at 1.08 to 1.09 Å and 2 C at 1.37 to 1.42 Å (C–C–C 119 to 121°)", "C2, C6 and C8": "1 N at 1.33 to 1.46 Å and 2 C at 1.37 to 1.47 Å", "C3": "3 C (2 at 1.41 and 1 at 1.43 Å)", "C4 and C11": "3 H at 1.08 to 1.10 Å and 1 C at 1.49 Å", "C7": "3 C (1 at 1.34 and 2 at 1.49 Å)", "C10": "2 C at 1.34 and 1.47 Å (127° apart) and 1 Cl at 1.76 Å", "H1, H2, H3, H4, H5, H6, H7, H8, H9, H10 and H11": "1 C at 1.08 to 1.10 Å", "O1 and O2": "1 N at 1.22 to 1.23 Å", "N1": "2 C at 1.33 and 1.35 Å (118° apart)", "N2": "2 O at 1.22 and 1.23 Å (124° apart) and 1 C at 1.46 Å", "Cl": "1 C at 1.76 Å"}, "lowest_mixture_of_other_formulas": [{"formula": "C", "share_of_atoms": 0.448}, {"formula": "NH3·H2O", "space_group": "Pbca", "share_of_atoms": 0.241, "formation_energy_eV_per_atom": -0.675}, {"formula": "NH4Cl", "space_group": "P-43m", "share_of_atoms": 0.207, "formation_energy_eV_per_atom": -0.706, "structure_is_from": "the Materials Project"}, {"formula": "H2O", "space_group": "R-3", "share_of_atoms": 0.103, "formation_energy_eV_per_atom": -1.067, "structure_is_from": "the Materials Project"}], "energy_above_that_mixture_meV_per_atom": 372}, "measured": ["Measured at 150 K: a = 8.628 Å, b = 6.652 Å, c = 11.328 Å and β = 111.66° (Acta Crystallographica C, 2007; COD 2016242). The relaxed volume is 5.0% smaller. In the measured cell, the relaxed fractional coordinates put every atom but H within 0.28 Å of its measured place, and every H within 0.38 Å. A measured place of H is often rough, above all where it was found with X-rays, which hardly see H and put it too near the atom that it is bonded to."], "notes_on_the_results": {"notes": ["DFT reaches this structure both by itself and after a learned potential has taken the relaxation's first steps. No distortion of lower symmetry was looked for, except any that an order of spins or orbitals brings, so the crystal may be unstable against one.", "The strongest bonds, judged by their lengths, form separate C₁₃H₁₁O₂N₂Cl groups, and the shortest contact between those is H–O at 2.28 Å. Between atoms other than H it is C–O at 3.14 Å.", "No moments survive from a start with parallel spins.", "The band gap is indirect, from Γ to the zone-boundary point k = (0, 0.5, 0.5). The least direct gap lies at Γ. Here k is in the reciprocal axes of the conventional cell."]}, "run_times": {"relaxation_and_ground_state": ["The learned potential PET-MAD, first guess at the structure, which DFT may not use (58 atoms): 59 s on 4 vCPUs (AMD EPYC).", "r²SCAN+rVV10 single point, 2 runs (58 atoms, 18 k-points, spin-polarised): 24 to 26 s each on 16 vCPUs (Intel Xeon).", "r²SCAN+rVV10 relaxation, 4 runs (58 atoms): from 28 s (18 k-points, 2 steps) to 57 s (18 k-points, 17 steps) on 16 vCPUs (Intel Xeon), summing to 2.6 min.", "r²SCAN+rVV10 single point with band energies, 2 runs (58 atoms, 18 k-points): 33 s (bands at 56 k-points) and 37 s (bands at 36 k-points) on 16 vCPUs (Intel Xeon).", "Together these used 78 vCPU-minutes."]}}